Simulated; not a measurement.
{"formula": "Rb2NaUI6", "space_group": "P2_1/c", "property": "Bader charges", "method": {"name": "r²SCAN+U (U = 1 eV on uranium), with Bader's analysis of the density", "program": "our DFT code", "known_error": "In our tests on over 100 crystals, our DFT code's and VASP's mean charges of an element differed by 0.01 e in the median, and by about 0.3 e at most, in perchlorates, where our DFT code's match a calculation with all the electrons."}, "notes": ["A Bader charge is not an oxidation state: in a salt it's usually smaller, and in an alloy it also counts how the atoms share the space.", "Our own script averages the atoms' charges, and gives any maximum of the density on a bond between two like atoms of a non-metal or metalloid to those atoms.", "The values leave out spin–orbit coupling.", "The remaining notes are on the crystal's structure and ground state.", "The ground state's moments on uranium are the spins alone, without the orbital moments that spin–orbit coupling brings. The real moments on uranium, and their order, may be quite different, or they may vanish.", "In our tests on UO₂, CeO₂ and CeF₃, the gap in r²SCAN+U was about 1 to 3 eV too narrow (against the measured gaps in Chen and Kaltsoyannis, J. Phys. Chem. C 126, 11426, 2022; Lukens et al., Chemical Science, 2023; and Itoh et al., Journal of Luminescence, 2009).", "With spin–orbit coupling a gap in r²SCAN+U is usually too narrow, so it needn't be nearer the real one than the gap without.", "r²SCAN+U can choose the wrong magnetic order, or give one to a crystal that really has none."], "caution": "The crystal's structure or ground state is in some doubt; see the notes after the results.", "values": {"mean_charges_e": {"Rb": 0.85, "Na": 0.87, "U": 1.89, "I": -0.74}, "mean_basin_volumes_Å3": {"Rb": 31.3, "Na": 10.5, "U": 24.3, "I": 57.8}}, "structure": {"cell": {"a": 8.337, "b": 8.93, "c": 14.635, "beta": 124.04}, "sites": [["Rb", "4e", 0.2162, 0.0868, 0.7486], ["Na", "2a", 0, 0, 0], ["U", "2d", 0.5, 0, 0.5], ["I", "4e", 0.1394, 0.1897, 0.4491], ["I", "4e", 0.2663, 0.6987, 0.4499], ["I", "4e", 0.3548, 0.0209, 0.2506]], "relaxed_in": "r²SCAN+U (U = 1 eV on uranium)", "starting_structure": "a calculated one from the Alexandria database"}, "ground_state": {"method": "r²SCAN+U", "program": "our DFT code", "energy_above_hull_meV_per_atom": 8, "magnetic_order": "ferromagnetic", "kind_of_order_is_decided_in_this_method": false}, "notes_on_the_results": {"notes": ["The remaining notes are on the crystal's structure and ground state.", "The magnetic order is undecided, since the lowest states are too close to rank with confidence. The spins lie 8.3 Å or more apart and hardly couple, so they would be paramagnetic at all but the lowest temperatures.", "The ground state's band edges weren't searched for again with spin–orbit coupling, so its gap with that may be too wide."]}, "run_times": {"this_property": ["Our DFT code, r²SCAN+U single point with Bader charges (20 atoms, 72 k-points, spin-polarised): 3.8 min on 16 vCPUs (Intel Xeon)."]}}